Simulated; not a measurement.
{"formula": "Li10N3Br", "space_group": "P-6m2", "property": "elastic stiffness", "method": {"name": "r²SCAN, from the stresses under small strains with the atoms relaxed, at 0 K", "program": "dft", "known_error": "In our tests of r²SCAN on semiconductors and insulators without moments, the bulk modulus was typically 6% from the measured one (167 crystals), and the shear modulus 4%, mostly too high (57)."}, "notes": ["The remaining notes are on the crystal's structure and ground state.", "The gap in r²SCAN is typically 20 to 30% too narrow, by our tests."], "caution": "Some of these results are doubtful; see the notes after them.", "structure": {"cell": {"a": 7.363, "c": 3.846}, "sites": [["Li", "1a", 0, 0, 0], ["Li", "3j", 0.1653, 0.8347, 0], ["Li", "3j", 0.5547, 0.4453, 0], ["Li", "3k", 0.8415, 0.1585, 0.5], ["N", "3j", 0.8419, 0.1581, 0], ["Br", "1d", "1/3", "2/3", 0.5]], "relaxed_in": "r²SCAN", "starting_structure": "a calculated one from the Materials Project"}, "values": {"bulk_modulus_GPa": null, "shear_modulus_GPa": null, "young_modulus_GPa": null, "poisson_ratio": null, "elastically_stable": null, "elastic_constants_GPa": null, "density_g_per_cm3": 1.76}, "ground_state": {"method": "r²SCAN", "program": "dft", "energy_above_hull_meV_per_atom": 0, "magnetic_order": "none"}, "notes_on_the_results": {"notes": ["A strain of about 1% moves atoms by up to 0.25 Å, too far for the stresses to be taken as linear in it, so there are no reliable elastic constants. The crystal is very soft along that motion, or unstable. Atoms of the site Br move furthest, one of them roughly along c, under the strain ε₁ = +0.3%, ε₂ = +0.7%, ε₄ = +0.8%, ε₅ = −1.3%, ε₆ = +0.9% (x along a and y in the plane of a and b).", "A linear fit to the stresses all the same gives, in GPa, C₁₁ = 89.5, C₁₂ = 22.8, C₁₃ = 5.1, C₃₃ = 123, C₄₄ = 12.9 (atoms relaxed under strains of about 1%, x along a and y in the plane of a and b). Hill's mean of those gives a bulk modulus of 40.8 GPa and a shear modulus of 25.6 GPa. These numbers may be far off, and don't count as results."]}, "run_times": {"this_property": ["r²SCAN relaxation in a fixed cell for the elastic constants, 2 runs (14 atoms, 128 k-points, 3 steps): 14 to 16 s each on 4 vCPUs (AMD EPYC).", "r²SCAN relaxation in a fixed cell for the elastic constants, 2 runs (14 atoms, 128 k-points, 7 steps): 18 to 19 s each on 16 vCPUs (AMD EPYC).", "Together these used 12 vCPU-minutes."]}}